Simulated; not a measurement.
{"formula": "Al11O15N", "space_group": "P1", "property": "point defect", "of": {"defect": "Al on N's site"}, "method": {"name": "r²SCAN supercell at one k-point, searched from several starting structures in PBEsol, relaxed in VASP, given its energies by single points in our DFT code, corrected for its size, and set against HSE06's band edges", "program": "VASP 6.6.1 for the supercells' structures, with our DFT code for their energies, our DFT code for the band edges and the permittivity, and pydefect 0.10.1 for the correction", "known_error": "This sort of defect wasn't checked systematically, but donors' levels deeper than 0.1 eV were 0.4 eV from measured ones on average, and anion vacancies' 0.6 eV; formation energies were 0.5 eV off for Schottky and Frenkel pairs, nearly all in halides, and a like calculation of neutral oxygen vacancies was 0.8 eV off. All those tests but the oxygen vacancies' had VASP's energies for the supercells, and not our DFT code's. The cells weren't relaxed again in our DFT code, which would usually change the energies only slightly."}, "notes": ["Charges from +4 to −2 were calculated, in a supercell of 108 atoms whose images lie 11.1 Å apart. There, at one mean-value k-point, away from Γ, VASP relaxed 24 defect structures with PBEsol, and then, with r²SCAN, the best at each charge that the defect held. A relaxation stops, often at its first step in the second functional, once it is predicted to gain under 4 meV more in the first or 8 meV in the second, and that gain is counted. One that runs out of steps may have up to 50 meV left. The size correction (after Kumagai and Oba) uses a static permittivity of 8.5 to 9.1 by axis.", "But for a few atoms, the crystal's cell is nearly 2 copies of a smaller one. The smaller cell's bands and phonon branches are folded into this one's zone, so a gap may be direct, or a state or mode lie at Γ, only by that folding.", "The remaining notes are on the crystal's structure and ground state.", "The gap in r²SCAN is typically 20 to 30% too narrow, by our tests."], "caution": "Some of these results are doubtful; see the notes after them.", "values": {"host_band_gap_eV": 5.96, "stable_charges": null, "transition_levels": [{"charges": "+4/+3", "above_valence_band_eV": 4.11, "below_conduction_band_eV": 1.84}, {"charges": "+3/+1", "above_valence_band_eV": 4.75, "below_conduction_band_eV": 1.2}, {"charges": "+1/0", "above_valence_band_eV": 4.93, "below_conduction_band_eV": 1.02}, {"charges": "0/-1", "above_valence_band_eV": 5.78, "below_conduction_band_eV": 0.18}], "formation_energy_with_fermi_level_at_valence_band_top_eV": {"+4": null, "+3": -7.29, "+2": null, "+1": 2.22, "0": 7.15, "-1": 12.93, "-2": 19.03}, "formation_energy_with_fermi_level_in_mid_gap_eV": null, "growth_for_these_energies": {"favours_the_defect": "most", "chemical_potentials_from_elements_at_0_K_eV": {"Al": 0.0, "N": -3.26}, "in_equilibrium_with": ["the phases into which the crystal would decompose, in its place", "elemental Al", "solid AlN from the Materials Project"]}, "opposite_growth": {"chemical_potentials_from_elements_at_0_K_eV": {"Al": -2.23, "N": -1.03}, "in_equilibrium_with": ["the phases into which the crystal would decompose, in its place", "N₂ gas at 1000 K and 1 bar", "solid AlN from the Materials Project"], "adds_to_formation_energy_eV": 4.46}, "unpaired_electrons": {"+4": 0, "+3": 1, "+1": 1, "0": 0, "-1": 1}}, "structure": {"cell": {"a": 5.58, "b": 5.642, "c": 7.872, "alpha": 89.85, "beta": 88.84, "gamma": 89.77}, "sites": [["Al", "1a", 0, 0, 0], ["Al", "1a", 0.0009, 0.4875, 0.0002], ["Al", "1a", 0.0145, 0.2455, 0.6168], ["Al", "1a", 0.0311, 0.7396, 0.3555], ["Al", "1a", 0.2668, 0.2421, 0.2382], ["Al", "1a", 0.2721, 0.7498, 0.7372], ["Al", "1a", 0.5007, 0.745, 0.1191], ["Al", "1a", 0.5196, 0.236, 0.8568], ["Al", "1a", 0.5343, 0.002, 0.4844], ["Al", "1a", 0.5328, 0.4884, 0.4743], ["Al", "1a", 0.7596, 0.7499, 0.738], ["O", "1a", 0.0163, 0.9745, 0.7453], ["O", "1a", 0.0171, 0.5157, 0.7461], ["O", "1a", 0.035, 0.4869, 0.2278], ["O", "1a", 0.0365, 0.9951, 0.2283], ["O", "1a", 0.242, 0.7405, 0.978], ["O", "1a", 0.2484, 0.2436, 0.9927], ["O", "1a", 0.2812, 0.2465, 0.4818], ["O", "1a", 0.283, 0.7342, 0.4968], ["O", "1a", 0.497, 0.4889, 0.245], ["O", "1a", 0.4975, 0.9958, 0.2508], ["O", "1a", 0.5161, 0.5079, 0.7297], ["O", "1a", 0.7531, 0.2488, 0.4987], ["O", "1a", 0.7619, 0.7383, 0.4896], ["O", "1a", 0.7754, 0.7425, 0.9853], ["O", "1a", 0.7877, 0.2458, 0.972], ["N", "1a", 0.5149, 0.9737, 0.727]], "relaxed_in": "r²SCAN", "starting_structure": "a calculated one from the Materials Project"}, "ground_state": {"method": "r²SCAN", "program": "our DFT code", "energy_above_hull_meV_per_atom": 53, "magnetic_order": "none"}, "notes_on_the_results": {"notes": ["Aligned by the mean electrostatic potential, HSE06's valence-band top lies 0.82 eV below r²SCAN's, and its conduction-band bottom 0.07 eV above r²SCAN's, whose gap is 5.06 eV with the supercell's settings. Unless it is said below, a deep level stays put while those edges move, so its depth changes by that edge's shift.", "The formation energies and levels are from single points in our DFT code with r²SCAN, at the same k-point, on the structures that VASP relaxed: the perfect cell's and the defect's at charges of +4, +3, +2, +1, 0, −1 and −2. The elements' energies are our DFT code's too, as the chemical potentials are. The structures, the spins, the orbitals that decide which states count and the relaxation that follows a capture are VASP's. So are r²SCAN's own gap and band edges above.", "The level (+3/+1) takes more than one electron at once, but a charge between may be stable, so a negative U isn't shown.", "At a charge of −1, with one unpaired electron and 40% of the atoms' spin on two Al and one O, it has 4 O at 1.91 to 2.26 Å, where N had 4 Al at 1.80 to 1.92 Å (of which 4 Al are now 2.37 to 3.08 Å away), and lies 1.4 Å off the site, and one Al atom has moved 2.6 Å away from the defect's site. At a charge of 0, it has 3 O at 1.95 to 2.30 Å and 1 Al at 2.32 Å, where N had 4 Al at 1.80 to 1.92 Å (of which 3 Al are now 2.43 to 3.26 Å away), and lies 1.2 Å off the site, and one Al atom has moved 2.7 Å away from the defect's site. At a charge of +1, with one unpaired electron and 69% of the atoms' spin on three Al and four O, it has 4 O at 1.97 to 2.23 Å, where N had 4 Al at 1.80 to 1.92 Å (of which 4 Al are now 2.43 to 3.12 Å away), and lies 1.3 Å off the site, and one Al atom has moved 2.7 Å away from the defect's site. At a charge of +3, with one unpaired electron and 41% of the atoms' spin on two Al, it has 5 O at 1.91 to 2.00 Å, where N had 4 Al at 1.80 to 1.92 Å (of which 4 Al are now 2.64 to 3.05 Å away), and lies 1.8 Å off the site, and one Al atom has moved 2.7 Å away from the defect's site. At a charge of +4, it has 5 O at 1.88 to 1.93 Å, where N had 4 Al at 1.80 to 1.92 Å (of which 4 Al are now 2.76 to 3.18 Å away), and lies 1.9 Å off the site, and one Al atom has moved 2.7 Å away from the defect's site.", "At a charge of −2 it or the atoms near it can rearrange, but the best such structure that was found misses being stable by 0.14 eV where it comes nearest: it has 6 Al at 2.44 to 2.65 Å and 5 O at 2.53 to 2.95 Å, where N had 4 Al at 1.80 to 1.92 Å and 4 O at 2.78 to 2.96 Å, and lies 1.0 Å off the site, and one Al atom has moved 1.9 Å away from the defect's site.", "These energies put the crystal 53 meV per atom above its competing phases of other formulas, so it is taken as level with them, which narrows the chemical potentials' range or fixes them.", "Where this defect's charge is +4, +3, +2, +1 or −2, an atom has left its site, or a carrier lies some way off, so the defect has no clear centre. The size correction's point charge is then put at whichever of several places, among the defect's parts, makes the correction largest. One point charge describes so extended a defect only roughly, so those energies and their levels are less sure.", "A separate search, for the crystal's doping limits, found this defect lower, with a formation energy at the valence-band top of −13.28 eV at a charge of +6 and −13.53 eV at +5 (for a charged state, that is VASP's energy plus the two codes' difference in this study). So which charges are stable isn't settled, nor is any level or energy that this undercuts.", "These numbers aren't settled, and are only for information. The charges that came out stable are +4, +3, +1, 0 and −1.", "N₂ and O₂ are taken as no richer than at 1000 K and 1 bar, and all else is at 0 K. With the Fermi level near enough to the valence-band top its energy is below zero, so it would form until it had pushed the Fermi level back. No growth is in equilibrium with so unstable a crystal. Its own atoms' chemical potentials are on average 0.05 eV higher than those that are used, and one element's may be many times that, which would shift the formation energies, but not the levels.", "The size correction reaches 4.1 eV, so the energy at a charge of +4 and +3 is less sure. No charge more positive than +4 was calculated, though it may reach one, so a level may be missing, and the formation energy too high. Only the nearest neighbours are listed, so longer bonds may be left out. HSE06 often makes so wide a gap too narrow, by a few tenths of an eV or, in the widest, by over 2 eV, so levels may lie further from one edge or both than is given, and one just inside the true gap may be missed. The edges' error also passes into the formation energies of charged states, and of those with a shallow or localised carrier.", "At one or more charges, the potentials at the distant atoms, on which the correction for the supercell's size is aligned, disagree among themselves. So that correction is unusually uncertain there, and the values that it's likeliest to spoil aren't given."]}, "run_times": {"this_property": ["Our DFT code, r²SCAN single point (27 atoms, 36 k-points): 31 s on 4 vCPUs (Intel Xeon Platinum 8375C).", "Our DFT code, HSE06 single point with band energies (27 atoms, 24 k-points, bands at 1 k-point): 1.7 min on 16 vCPUs (AMD EPYC).", "Our DFT code, r²SCAN single point with band energies (27 atoms, 72 k-points, bands at 4 k-points): 13 s on 16 vCPUs (AMD EPYC).", "Our DFT code, r²SCAN DFPT Γ-point phonons, permittivity and Born charges with their ground state (27 atoms, 36 k-points, further k-points of its own for the field's response): 62 s on 16 vCPUs (AMD EPYC).", "pydefect, finite-size charge corrections, 29 runs: 2 to 3 s each on 4 vCPUs, summing to 66 s.", "Our DFT code, r²SCAN single point, 8 runs (108 atoms, 1 k-point): from 19 s (charged cell) to 45 s (spin-polarised, charged cell) on 4 vCPUs (Intel Xeon), summing to 4.0 min.", "Its runs, timed or not, include those on the perfect crystal, and any on an element, but not those behind its hull of competing phases."]}}